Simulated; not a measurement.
{"reaction": "SnH2F2 → SnH2F + F", "what": "Loss of F from difluorodihydridotin as a radical, in the gas", "about": "Each species is calculated as one uncharged molecule in vacuum, in its lowest form found, whatever its form in a real solid, liquid or vapour. Molecules are chosen to fill series, and some have never been made.", "series": ["Loss of F from MH2F2 as a radical, in the gas", "Loss of X from SnH2X2 as a radical, in the gas", "Loss of F from SnF2Z2 as a radical, in the gas", "Loss of F from SnFₙH₄₋ₙ as a radical, in the gas"], "method": {"program": "The DFT code, in Gaussian basis sets, with all electrons and scalar relativity (X2C).", "structures": "Shapes, conformers and spins were searched with the learned potential OrbMol-v2. The lowest few of each spin were then relaxed in PBE0-D3(BJ), which also gave the harmonic vibrations. That used x2c-TZVPPall on C and H, and the energies' basis on other atoms.", "energies": "Single points on those structures, each with a search for lower electronic states, in x2c-TZVPPall (quadruple zeta from K on) with added diffuse functions, and with no counterpoise correction. Open shells are unrestricted, and so is a singlet where that lowers it. Each species has the spin that is lowest in ωB97M-V, which is the main method. ωB97M(2) is a double hybrid.", "CCSD(T)": "On restricted Hartree–Fock orbitals, in x2c-TZVPPall, plus MP2's change on going to x2c-QZVPPall with added diffuse functions. Hf to Hg instead have cc-pwCVTZ-PP and cc-pwCVQZ-PP, with core potentials. The valence is correlated, with any shells just under it, and the rest is frozen. It isn't extrapolated to a complete basis.", "thermal_terms": "An ideal gas at 1 bar, of rigid rotors with PBE0-D3(BJ)'s unscaled harmonic vibrations. The entropy of modes under about 100 cm⁻¹ is damped by Grimme's formula. Only one conformer counts, so entropies and free energies of floppy molecules are rough. All the methods share these terms, and the spin–orbit shift.", "charges_and_bond_orders": "Intrinsic charges and spin populations come from the DFT code's own form of intrinsic atomic orbitals, and bond orders are Wiberg–Mayer indices in similar orbitals.", "spin_orbit_coupling": "Its shift is that of self-consistent two-component PBE0, in a triple-zeta basis with spin–orbit core potentials on heavy atoms. A light degenerate radical has its first-order lowering instead, and a free F, Cl or Br atom has its hydride's shift plus that lowering (an atom's from the DFT code's built-in PBE atom)."}, "check_against_measurements": "On 36 measured main-group bond enthalpies (nearly all to H, halogens or alkyls, and none of them to Ga or In), ωB97M-V is off by a mean of 10 kJ/mol (3.1%), and passes the marks that were set beforehand. Its changes between like molecules are 18% off, and 40 of the 40 clear ones have the right sign. The other methods' mean errors are PBE0-D3(BJ) 4.7% on 39, r²SCAN-D4 5.4% on 39, ωB97M(2) 3.3%, CCSD(T) 3.3% on 38. Cases that the two ωB97M functionals were probably fitted to don't count for those.", "check_of_the_search": "Of 139 random reactions that were searched again, with 2.5 times the effort and other random starts, 0 of 263 species and 2 of 32 saddles came out over 4 kJ/mol lower. The largest fall in a barrier was 41 kJ/mol (13%). The reaction enthalpies moved by a mean of 0.1 kJ/mol (0.04%). That leaves out 1 whose repeat hadn't ended.", "products_less_reactants": {"enthalpy_at_298_K_kJ_per_mol": {"ωB97M-V": 492.1, "PBE0-D3(BJ)": 478.9, "r²SCAN-D4": 487.9, "ωB97M(2)": 495.0, "CCSD(T)": 494.0}, "agreement": "The 5 values agree on its sign. They span 16 kJ/mol, or 3% of ωB97M-V's.", "its_parts_kJ_per_mol": {"ωB97M-V electronic energy": 500.2, "spin–orbit shift": -2.1, "PBE0-D3(BJ) zero-point energy": -9.9, "heating to 298 K": 4.0}, "PBE0-D3(BJ)_entropy_at_298_K_J_per_mol_K": 141, "ωB97M-V_Gibbs_energy_at_1_bar_kJ_per_mol": {"298 K": 450, "500 K": 421, "700 K": 392}, "D3(BJ)_dispersion's_part_of_PBE0's_value_kJ_per_mol": 1.4}, "the_broken_bond_in_PBE0-D3(BJ)": {"ligand": "F", "distances_Å": {"Sn–F": 1.911}, "bond_order": 0.61, "relaxed_force_constant_N_per_m": 384, "ligand's_intrinsic_charge_e": -0.6, "ligand's_Bader_charge_e": -0.73, "electronic_energy_to_part_the_unrelaxed_fragments_kJ_per_mol": 496, "their_relaxation_afterwards_kJ_per_mol": {"the rest": -10, "the ligand": 0}}, "ceilings_on_the_rate": {"method": "A rough ceiling, as no path was searched: the equilibrium constant, times the rate at which the two products would rejoin if every collision of hard spheres 5 Å across did so, and at most kT/h. A barrier to rejoining, a change of spin or the need to line up makes the real rate lower, perhaps by powers of ten. It's the forward rate alone, in the high-pressure limit, so a small molecule at a reactor's pressure can be far slower, and a surface far faster. The rates aren't checked against measurements, and an error of 10 kJ/mol changes one 8-fold at 300 °C. The methods share their entropies, whose error can be tenfold too, and isn't in the spread.", "200 °C": {"log10_of_the_rate_per_s": {"ωB97M-V": -36.9, "PBE0-D3(BJ)": -35.5, "r²SCAN-D4": -36.5, "ωB97M(2)": -37.3, "CCSD(T)": -37.2}, "spread_across_methods_in_powers_of_ten": 1.8, "in_ωB97M-V": {"set_by": "the products' parting", "ΔH_kJ_per_mol": 493, "log10_of_the_prefactor_of_exp(−ΔH/RT)_per_s": 17.4}}, "300 °C": {"log10_of_the_rate_per_s": {"ωB97M-V": -27.5, "PBE0-D3(BJ)": -26.3, "r²SCAN-D4": -27.1, "ωB97M(2)": -27.8, "CCSD(T)": -27.7}, "spread_across_methods_in_powers_of_ten": 1.5, "in_ωB97M-V": {"set_by": "the products' parting", "ΔH_kJ_per_mol": 493, "log10_of_the_prefactor_of_exp(−ΔH/RT)_per_s": 17.4}}, "400 °C": {"log10_of_the_rate_per_s": {"ωB97M-V": -20.9, "PBE0-D3(BJ)": -19.8, "r²SCAN-D4": -20.5, "ωB97M(2)": -21.1, "CCSD(T)": -21.0}, "spread_across_methods_in_powers_of_ten": 1.2, "in_ωB97M-V": {"set_by": "the products' parting", "ΔH_kJ_per_mol": 493, "log10_of_the_prefactor_of_exp(−ΔH/RT)_per_s": 17.4}}}, "species": [{"species": "SnH2F2", "name": "difluorodihydridotin", "formula": "H2F2Sn", "spin": "singlet", "starts_relaxed": {"by the learned potential": 16, "by DFT, until clearly higher": 3}, "in_PBE0-D3(BJ)": {"bonds_to_the_centre": [{"ligand": "H", "count": 2, "distances_Å": {"Sn–H": 1.694}, "bond_order": 0.9, "relaxed_force_constant_N_per_m": 234, "ligand's_intrinsic_charge_e": -0.14}, {"ligand": "F", "count": 2, "distances_Å": {"Sn–F": 1.911}, "bond_order": 0.61, "relaxed_force_constant_N_per_m": 384, "ligand's_intrinsic_charge_e": -0.6}], "angles_degrees": {"F–Sn–F": [103], "F–Sn–H": [107], "H–Sn–H": [124]}, "centre's_charge_e": {"intrinsic": 1.49, "Bader": 2.04}, "dipole_moment_D": 3.46, "highest_filled_level_eV": -9.89, "orbital_gap_eV": 8.82, "zero_point_energy_kJ_per_mol": 45.9, "entropy_at_298_K_J_per_mol_K": 292, "strongest_harmonic_infrared_bands_[cm⁻¹,km/mol]": [[176, 15], [455, 67], [620, 320], [1990, 33], [2010, 111]], "atoms_Å": "Sn 0.000 0.000 0.000; H 0.399 -1.634 0.202; H -0.007 0.791 -1.499; F 1.147 0.998 1.159; F -1.729 0.257 0.773"}}, {"species": "SnH2F", "name": "fluorodihydridotin", "formula": "H2FSn", "spin": "doublet", "⟨S²⟩_in_ωB97M-V": 0.752, "starts_relaxed": {"by the learned potential": 16, "by DFT, until clearly higher": 3}, "in_PBE0-D3(BJ)": {"bonds_to_the_centre": [{"ligand": "H", "count": 2, "distances_Å": {"Sn–H": 1.728}, "bond_order": 0.93, "relaxed_force_constant_N_per_m": 198, "ligand's_intrinsic_charge_e": -0.14}, {"ligand": "F", "count": 1, "distances_Å": {"Sn–F": 1.934}, "bond_order": 0.64, "relaxed_force_constant_N_per_m": 346, "ligand's_intrinsic_charge_e": -0.61}], "angles_degrees": {"F–Sn–H": [103], "H–Sn–H": [114]}, "centre's_charge_e": {"intrinsic": 0.88, "Bader": 1.37}, "centre's_intrinsic_spin_population": 0.79, "dipole_moment_D": 2.7, "highest_filled_level_eV": -6.73, "orbital_gap_eV": 3.12, "zero_point_energy_kJ_per_mol": 35.9, "entropy_at_298_K_J_per_mol_K": 275, "strongest_harmonic_infrared_bands_[cm⁻¹,km/mol]": [[566, 77], [601, 63], [675, 77], [1810, 75], [1866, 227]], "atoms_Å": "Sn 0.000 0.000 0.000; H 1.272 -0.994 -0.616; H 0.475 1.639 0.271; F -0.270 -0.684 1.789"}}, {"species": "F", "name": "fluorine atom", "formula": "F", "smiles": "[F]", "spin": "doublet", "⟨S²⟩_in_ωB97M-V": 0.752}], "run_times": ["search over shapes, conformers and spins, with the learned potential OrbMol-v2, 2 runs (4 to 5 atoms): 15 to 18 s each on 4 vCPUs (AMD EPYC).", "PBE0-D3(BJ) relaxations and vibrations, in the DFT code, 3 runs (1 to 5 atoms): 4 to 124 s each on 4 vCPUs (AMD EPYC).", "single points in four functionals, with PBE0's charges and bond orders, in the DFT code, 3 runs (1 to 5 atoms): 3 to 50 s each on 4 vCPUs (AMD EPYC).", "PBE0 single points without and with spin–orbit coupling, in the DFT code, 3 runs (2 to 5 atoms): 3 to 19 s each on 4 vCPUs (AMD EPYC).", "CCSD(T) in a triple-zeta basis, and MP2 in a quadruple-zeta one, in the DFT code (5 atoms): 12 s on 8 vCPUs (AMD EPYC).", "CCSD(T) in a triple-zeta basis, and MP2 in a quadruple-zeta one, in the DFT code, 2 runs (1 to 4 atoms): 4 to 19 s each on 4 vCPUs (AMD EPYC).", "PBE0-D3(BJ) single points of the two unrelaxed fragments, in the DFT code (4 atoms): 8 s on 4 vCPUs (AMD EPYC)."]}